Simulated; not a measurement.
{"material": "Au₃Zn", "family": "compounds of solder joints and wire bonds", "design": {"compound": "Au3Zn", "pad": "Au", "solder": "Zn"}, "formula": "Au3Zn", "started_from": "a measured structure of the plain compound (Iwasaki, Journal of the Physical Society of Japan, 1962; Crystallography Open Database 1510519)", "space_group_of_that_start": "I4_1/acd", "method": "r²SCAN, at 0 K, with the cell and atoms relaxed and without spin–orbit coupling", "check_against_measurements": {"summary": "For plain compounds the change of volume passed its check against diffraction, where differences between two missed by 1.6 percentage points (root mean square, 106 crystals), or 2.1 for those of Fe and Co (19). Differences in the heat missed calorimetry's by 11 kJ for each mole of atoms on 44 crystals, and by 9 on 8 of Fe and Co. Young's modulus was compared with measurements on 15, one of them calculated in another structure, while Fe₃Al, tried later, gave no value. The energy above rivals is unchecked.", "properties": {"change of volume": {"bar": "met", "least_change_taken_as_resolved": "2.2 percentage points"}, "heat of reaction": {"bar": "missed, with an error in a change of 11 kJ for each mole of atoms, against a bar of 8 and 27 for predicting no change", "least_change_taken_as_resolved": "11.1 kJ/mol of atoms"}, "Young's modulus": {"bar": "missed, with an error in a ratio of a factor of 1.33, against a bar of 1.22 and 1.58 for predicting no change", "least_change_taken_as_resolved": "34%"}}}, "warnings": "The compound is in the lowest of the ordered structures that were tried, which isn't always the one that is known, and it may form only when hot or under pressure. Most measured compounds of Cu, Ni, Fe and Co give out more heat than is calculated, so a positive heat needn't mean that one doesn't form. The rivals are the elements and a list of binary compounds, calculated in the same way, with no solid solutions or ternary compounds. Phonons aren't tested.", "volume_change_on_forming_from_the_solid_elements_percent": -0.83, "heat_of_formation_kJ_per_mole_of_atoms": -14.53, "energy_above_its_rivals_kJ_per_mole_of_atoms": -3.88, "rivals_lowest_mixture_by_shares_of_the_atoms": {"Au": 0.5, "AuZn": 0.5}, "largest_move_of_an_atom_on_relaxing_angstrom": 0.08, "largest_strain_of_the_cells_shape_percent": 0.9, "passes_the_test_of_stability": true, "test_of_stability": "On relaxing, no atom moves by over 0.6 Å and the cell's shape strains by at most 12%. The crystal also lies at most 5 kJ for each mole of atoms above its rivals, or, if the compound without additives already lies above its own rivals, at most 5 kJ more than that.", "volume_cubic_angstrom_per_atom": 16.622, "density_g_per_cm3": 16.39, "structure_before_relaxing": {"cell_angstrom": [[-2.793, 2.793, 16.7], [2.793, -2.793, 16.7], [2.793, 2.793, -16.7]], "symbols": ["Au", "Au", "Au", "Au", "Au", "Au", "Au", "Au", "Au", "Au", "Au", "Au", "Au", "Au", "Au", "Au", "Au", "Au", "Au", "Au", "Au", "Au", "Au", "Au", "Zn", "Zn", "Zn", "Zn", "Zn", "Zn", "Zn", "Zn"], "fractional_positions": [[0.442, 0.442, 0.0], [0.308, 0.808, 0.5], [0.192, 0.692, 0.5], [0.558, 0.558, 0.0], [0.808, 0.308, 0.5], [0.942, 0.942, 0.0], [0.058, 0.058, 0.0], [0.692, 0.192, 0.5], [0.125, 0.625, 0.0], [0.625, 0.625, 0.5], [0.375, 0.875, 0.0], [0.375, 0.375, 0.5], [0.625, 0.125, 0.0], [0.125, 0.125, 0.5], [0.875, 0.375, 0.0], [0.875, 0.875, 0.5], [0.44, 0.44, 0.38], [0.31, 0.81, 0.12], [0.19, 0.31, 0.5], [0.56, 0.94, 0.0], [0.06, 0.06, 0.62], [0.69, 0.19, 0.88], [0.81, 0.69, 0.5], [0.94, 0.56, 0.0], [0.182, 0.182, 0.0], [0.568, 0.068, 0.5], [0.932, 0.432, 0.5], [0.818, 0.818, 0.0], [0.068, 0.568, 0.5], [0.682, 0.682, 0.0], [0.318, 0.318, 0.0], [0.432, 0.932, 0.5]]}, "structure_after_relaxing": {"cell_angstrom": [[-2.8253, 2.8253, 16.6588], [2.8253, -2.8253, 16.6588], [2.8253, 2.8253, -16.6588]], "symbols": ["Au", "Au", "Au", "Au", "Au", "Au", "Au", "Au", "Au", "Au", "Au", "Au", "Au", "Au", "Au", "Au", "Au", "Au", "Au", "Au", "Au", "Au", "Au", "Au", "Zn", "Zn", "Zn", "Zn", "Zn", "Zn", "Zn", "Zn"], "fractional_positions": [[0.44052, 0.44052, 0.0], [0.30948, 0.80948, 0.5], [0.19052, 0.69052, 0.5], [0.55948, 0.55948, -0.0], [0.80948, 0.30948, 0.5], [0.94052, 0.94052, -0.0], [0.05948, 0.05948, -0.0], [0.69052, 0.19052, 0.5], [0.125, 0.62309, -0.00191], [0.625, 0.62691, 0.50191], [0.37309, 0.875, -0.00191], [0.37691, 0.375, 0.50191], [0.625, 0.12691, 0.00191], [0.125, 0.12309, 0.49809], [0.87691, 0.375, 0.00191], [0.87309, 0.875, 0.49809], [0.43001, 0.43001, 0.36002], [0.31999, 0.81999, 0.13998], [0.18001, 0.31999, 0.5], [0.56999, 0.93001, -0.0], [0.06999, 0.06999, 0.63998], [0.68001, 0.18001, 0.86002], [0.81999, 0.68001, 0.5], [0.93001, 0.56999, -0.0], [0.1817, 0.1817, -0.0], [0.5683, 0.0683, 0.5], [0.9317, 0.4317, 0.5], [0.8183, 0.8183, 0.0], [0.0683, 0.5683, 0.5], [0.6817, 0.6817, -0.0], [0.3183, 0.3183, -0.0], [0.4317, 0.9317, 0.5]]}, "hill_moduli_GPa": {"young": 88.9, "bulk": 143.7, "shear": 31.8}, "elastic_constants_in_the_relaxed_structures_axes_GPa": [[182.2, 112.7, 130.4, -0.0, 0.0, -0.0], [112.7, 182.2, 130.4, -0.0, -0.0, -0.0], [130.4, 130.4, 184.5, -0.0, 0.0, -0.0], [-0.0, -0.0, -0.0, 39.4, 0.0, -0.0], [0.0, -0.0, 0.0, 0.0, 39.4, -0.0], [-0.0, -0.0, -0.0, -0.0, -0.0, 25.5]], "elasticity": "Voigt order xx, yy, zz, yz, xz, xy, with engineering shears, from stresses under strains of about 1% with the atoms relaxed. The moduli are Hill's means for random grains.", "run_times": ["r²SCAN relaxation of the cell, 2 runs (32 atoms): 166 to 586 s each on 16 vCPUs (AMD EPYC, Intel Xeon).", "r²SCAN relaxation in a strained cell, 3 runs (32 atoms): 138 to 315 s each on 60 vCPUs (AMD EPYC).", "r²SCAN relaxation in a strained cell, 3 runs (32 atoms): 382 to 455 s each on 16 vCPUs (Intel Xeon).", "r²SCAN bands in the DFT code (32 atoms): 131 s on 16 vCPUs (Intel Xeon)."]}